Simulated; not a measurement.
{"formula": "AgGaTe2", "space_group": "I-42d", "property": "thermal expansion", "method": {"name": "the quasi-harmonic approximation to first order (Grüneisen's relation), by finite displacements in r²SCAN+rVV10", "program": "The DFT code for the forces and stresses, with our own scripts for the phonons and their sums", "known_error": "In our test of r²SCAN on 31 insulators without moments, mostly simple and all bonded in three dimensions, the mean coefficient near 300 K was typically 9% from the measured one, and nine in ten were within 20%, while the seven whose axes were compared, all uniaxial, were typically 1 × 10⁻⁶/K off along an axis and 4 at worst, which a crystal that expands more may exceed."}, "notes": ["The phonons are frozen waves at 3 special wavevectors, in supercells of up to 32 atoms, with the crystal pulled and pushed by up to 0.8%.", "The modes and the stiffness are kept as at 0 K, so above 300 K a real crystal's coefficient usually rises further than these do.", "The full quasi-harmonic approximation, which lets the crystal soften as it swells, tends to overshoot in insulators. Here the full approximation takes each frequency as a straight line in the strain. In our test on seven cubic crystals, a fifth to a third of its rise over the first-order value came from that simplification.", "The listed modes are at the volume of 0 K, and their Grüneisen parameters are for pressure from all sides. A single mode's is less sure than a group's, above all at a low frequency.", "Left out are defects, melting and other changes of phase, and any anharmonicity beyond the modes' shift with strain.", "A mean coefficient is over the directions, and at one temperature unless a range is named. The bulk moduli are Reuss's bound. Those at 0 and 300 K are the static lattice's at those temperatures' volumes, so they have only the softening that comes from swelling. The modes are grouped by frequency, and their Grüneisen parameters are weighted by heat capacity. Those, the thermal pressures and any compliances are at the volume of 0 K with zero-point motion, and the mean coefficient is the thermal pressure over three times the modulus there.", "Wavevectors q are in the reciprocal axes of the conventional cell.", "The values leave out spin–orbit coupling.", "The remaining notes are on the crystal's structure and ground state.", "r²SCAN+rVV10 puts Cu's and Ag's filled d levels too high, so such a compound's gap is typically 0.6 to 1.1 eV too narrow, and can close.", "With spin–orbit coupling a gap in r²SCAN+rVV10 is usually too narrow, so it needn't be nearer the real one than the gap without."], "caution": "The crystal's structure or ground state is in some doubt; see the notes after the results.", "values": {"mean_linear_expansion_at_300_K_1e-6_per_K": 7.4, "expansion_by_axis_at_300_K_1e-6_per_K": {"a": 11.7, "b": 11.7, "c": -1.2}, "thermal_pressure_by_axis_at_300_K_MPa_per_K": {"a": 1.2, "b": 1.2, "c": 0.9}, "compliances_at_0_K_per_TPa": {"S11 + S12": 21.0, "S13": -14.6, "S33": 36.9}, "mean_linear_expansion_by_temperature_1e-6_per_K": {"100 K": 4.6, "200 K": 6.8, "300 K": 7.4, "400 K": 7.6, "500 K": 7.7, "700 K": 7.8, "1000 K": 7.8, "1300 K": 7.8}, "mean_linear_expansion_from_300_to_1000_K_1e-6_per_K": 7.7, "fully_quasi_harmonic_expansion_at_300_K_1e-6_per_K": 7.8, "mean_gruneisen_parameter_at_300_K": 0.81, "mean_frequency_by_third_of_the_modes_cm-1": {"lowest": 43, "middle": 117, "highest": 188}, "gruneisen_parameter_by_third_of_the_modes": {"lowest": -0.9, "middle": 1.8, "highest": 1.6}, "part_of_mean_expansion_by_third_of_the_modes_1e-6_per_K": {"lowest": -2.8, "middle": 5.5, "highest": 4.6}, "thermal_pressure_at_300_K_MPa_per_K": 1.1, "zero_point_swelling_percent_of_volume": 0.32, "volume_at_300_K_Å3_per_atom": 30.37, "density_at_300_K_g_per_cm3": 5.92, "static_bulk_modulus_GPa": 49, "bulk_modulus_at_0_K_GPa": 49, "bulk_modulus_at_300_K_GPa": 48, "heat_capacity_at_constant_pressure_at_300_K_J_per_K_mol_atoms": 24.3, "specific_heat_at_300_K_J_per_g_K": 0.224, "calculated_wavevectors": [{"at": "q = (0, 0, 1/2)", "percent_of_zone": 25.0, "modes_as_cm-1_and_gruneisen_parameter": [[23, -2.1], [23, -2.1], [31, -2.5], [31, -2.5], [39, 0.8], [51, -0.3], [53, -0.1], [59, -0.8], [59, -0.8], [116, 1.4], [117, 2.3], [117, 2.3], [128, 1.8], [132, 1.8], [137, 2.4], [137, 2.4], [138, 1.7], [144, 1.6], [196, 1.77], [196, 1.77], [204, 1.36], [209, 1.25], [209, 1.25], [211, 1.38]]}, {"at": "q = (1/2, 0, 0)", "percent_of_zone": 50.0, "modes_as_cm-1_and_gruneisen_parameter": [[32, -1.4], [33, -1.7], [34, -1.1], [42, -0.7], [53, -0.5], [55, 0.3], [59, -0.1], [64, 0.0], [81, 1.8], [96, 1.6], [105, 1.2], [115, 2.1], [121, 2.1], [131, 1.9], [139, 2.0], [140, 2.0], [141, 2.1], [145, 1.9], [194, 1.64], [198, 1.78], [198, 1.43], [206, 1.48], [206, 1.4], [216, 1.18]]}, {"at": "q = (1/2, 1/2, 1/2)", "percent_of_zone": 25.0, "modes_as_cm-1_and_gruneisen_parameter": [[30, -1.9], [30, -1.9], [36, -1.1], [36, -1.1], [43, -0.5], [43, -0.5], [55, -0.3], [55, -0.3], [100, 1.6], [100, 1.6], [113, 1.2], [113, 1.2], [132, 2.3], [132, 2.3], [133, 2.2], [133, 2.2], [145, 1.8], [145, 1.8], [197, 1.7], [197, 1.7], [205, 1.46], [205, 1.46], [207, 1.28], [207, 1.28]]}]}, "measured": ["The measured bulk modulus is 41.2 GPa, by x-ray diffraction under pressure, on a powder (Kotmool, thesis, 2008).", "Measured: bulk modulus 35.7 GPa (chalcopyrite).", "Measured: density 6.05 g/cm³ (chalcopyrite, X-ray).", "Measured: density 6.08 g/cm³ (chalcopyrite, 298 K).", "Measured: linear thermal expansion coefficient 4.2 10⁻⁶/K.", "Measured: linear thermal expansion coefficient 9.12 10⁻⁶/K (chalcopyrite, 301 K, average over axes, X-ray powder diffraction).", "Measured: linear thermal expansion coefficient -2.83 10⁻⁶/K (chalcopyrite, along c, 301 K, X-ray powder diffraction).", "Measured: volume 29.51 Å³/atom (diffraction)."], "structure": {"cell": {"a": 6.327, "c": 12.049}, "sites": [["Ag", "4a", 0, 0, 0], ["Ga", "4b", 0, 0, 0.5], ["Te", "8d", 0.2685, 0.25, 0.125]], "relaxed_in": "r²SCAN+rVV10", "starting_structure": "a measured one from the Crystallography Open Database"}, "ground_state": {"method": "r²SCAN+rVV10", "program": "dft", "energy_above_hull_meV_per_atom": 0, "magnetic_order": "none"}, "notes_on_the_results": {"notes": ["As a check, a set that samples the zone more coarsely (2 special wavevectors, in supercells of up to 16 atoms) gives a mean coefficient of 7.4 × 10⁻⁶/K and a mean Grüneisen parameter of 0.81, both at 300 K. Along an axis the two sets' coefficients differ by up to 0.9 × 10⁻⁶/K. Both sets were chosen by the learned potentials PET-OMAD and PET-MAD, which give 9.0 and 4.8 × 10⁻⁶/K for the mean coefficient at 300 K, on structures that the potentials relaxed and DFT didn't.", "In the coarser set of wavevectors, the Grüneisen parameters of the groups of modes differ by up to 0.02, and their mean frequencies by up to 1%.", "Modes with a negative Grüneisen parameter, which stiffen as the crystal swells, take 2.9 × 10⁻⁶/K from the mean coefficient, which is 28% of what the rest adds. In the coarser set that share is 28%. They lie at 35 cm⁻¹ on average, with 47% of their kinetic energy on Te.", "In DFT the crystal has no imaginary mode at the wavevectors that were calculated for these numbers, near the volume that zero-point motion gives it. It is stable throughout the zone in the learned potentials PET-OMAD, PET-MAD and PET-OMat, on structures that the potentials relaxed and DFT didn't.", "A separate calculation of its harmonic spectrum, by frozen waves, found no imaginary mode at its own wavevectors.", "The remaining notes are on the crystal's structure and ground state.", "Learned potentials relaxed some other structures of this formula and put them higher, and DFT didn't calculate them, so one may still be lower."]}, "run_times": {"this_property": ["The learned potential PET-OMAD, relaxation, and quasi-harmonic phonons in supercells (8-atom unit cell): 85 s on 4 vCPUs (AMD EPYC).", "The learned potential PET-MAD, relaxation, and quasi-harmonic phonons in supercells (8-atom unit cell): 2.2 min on 4 vCPUs (AMD EPYC).", "The learned potential PET-OMat, relaxation, and quasi-harmonic phonons in supercells (8-atom unit cell): 85 s on 4 vCPUs (AMD EPYC).", "r²SCAN+rVV10 single point, 12 runs (8 atoms, 245 k-points): 18 to 30 s each on 4 vCPUs (AMD EPYC), summing to 4.9 min.", "r²SCAN+rVV10 single point, 132 runs: from 32 s (16 atoms, 120 k-points) to 2.5 min (32 atoms, 72 k-points) on 16 vCPUs (AMD EPYC), summing to 2.4 h.", "Together these used 39 vCPU-hours."]}}